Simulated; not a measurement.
{"formula": "Co2HfSn", "space_group": "Fm-3m", "property": "phonon-limited electrical resistivity", "method": {"name": "Harmonic phonons and their coupling to each spin's electrons by linear response in PBEsol, without spin–orbit coupling, and then the Boltzmann equation with the spins held in the ground state's order, whose result our own script scales to the converged plasma energies", "program": "dft", "known_error": "It leaves out magnons and disorder of the spins, and in our tests it gave 0.24 to 0.79 times the measured resistivities of seven magnets that are ordered at 300 K, and Fe's current a polarisation of 21%, against 77% measured in a film (arXiv:2412.20531)."}, "notes": ["The mesh of phonons stands for a supercell 13 Å wide.", "The current is shared between the spins by Ziman's formula, as if only phonons scattered, and no collision flipped a spin.", "Magnons and disorder of the spins are left out. They add to the resistivity and mix the two spins' currents, the more so the nearer the ordering temperature is, which isn't calculated here.", "A magnet's phonons are interpolated plainly, with no correction from the mesh for the Fermi surface, which can put λ a fifth or more off.", "These numbers are for spins that are held in order, which can itself make directions differ. If the real crystal orders only below 300 K, or not at all, then at 300 K its current isn't polarised, and any disordered moments may scatter more than the phonons do.", "It's in PBEsol since we don't run r²SCAN's linear response on magnets.", "The remaining notes are on the crystal's structure and ground state.", "r²SCAN can give a metal moments that are too large, or that the real one lacks, and can choose the wrong order."], "caution": "Some of these results are doubtful; see the notes after them.", "structure": {"cell": {"a": 6.221}, "sites": [["Co", "8c", 0.25, 0.25, 0.25], ["Hf", "4a", 0, 0, 0], ["Sn", "4b", 0.5, 0.5, 0.5]], "relaxed_in": "r²SCAN", "starting_structure": "a measured one from the Crystallography Open Database"}, "values": {"resistivity_300K_microohm_cm": 27, "current_weighted_mean_free_path_300K_nm": 10, "currents_spin_polarisation_towards_the_majority_percent": 100, "carriers_by_spin": {"majority": {"plasma_energy_eV": 3.1, "states_at_fermi_level_per_eV_per_atom": 0.2, "electron_phonon_coupling_lambda": 0.2, "transport_electron_phonon_coupling": 0.23}, "minority": {"has_next_to_no_states_at_fermi_level": true}}}, "measured": ["The measured Curie temperature is 432 K, by magnetometry, on a polycrystal (Difalco et al., Journal of Alloys and Compounds, 2022)."], "ground_state": {"method": "r²SCAN", "program": "dft", "energy_above_hull_meV_per_atom": 0, "magnetic_order": "ferromagnetic"}, "notes_on_the_results": {"notes": ["The values aren't for the structure given, but for the one to which it relaxes again in PBEsol, where its volume is 2.3% smaller. The moments within its atoms' spheres are 18% below the ground state's, and its net moment is 1.98 μB per formula unit, against the ground state's 2.00.", "Any mean free path isn't scaled to the converged plasma energies, and its convergence wasn't checked. With an eighth of the points on the mesh for the Fermi surface, the resistivity differs by 24%. For any spin that carries much of the current, the full mesh's density of states is within 3% of the converged one. There were 2 runs, in which the phonons' mesh, the k-points and the Fermi surface's mesh stood for supercells of the following widths. At 13, 39 and 96 Å, the Fermi surface wasn't well resolved. The run at 13, 39 and 131 Å gave this result. The phonons' own mesh wasn't refined. The phonons were calculated directly at none of the wavevectors that would double the primitive cell, so an instability there could be missed."]}, "run_times": {"this_property": ["PBEsol single point (4 atoms, 6×6×6 k-mesh, spin-polarised): 4 s on 4 vCPUs (Intel Xeon).", "PBEsol relaxation, 2 runs (4 atoms, spin-polarised): 14 s (15×15×15 k-mesh, 2 steps) and 15 s (9×9×9 k-mesh, 5 steps) on 4 vCPUs (Intel Xeon).", "PBEsol DFPT electron–phonon coupling with its ground state and Boltzmann resistivity (4 atoms, 9×9×9 k-mesh, 3×3×3 q-mesh, 22×22×22 fine k- and q-mesh, spin-polarised): 8.5 min on 16 vCPUs (AMD EPYC).", "PBEsol DFPT electron–phonon coupling with its ground state and Boltzmann resistivity (4 atoms, 9×9×9 k-mesh, 3×3×3 q-mesh, 30×30×30 fine k- and q-mesh, spin-polarised): 4.0 min on 60 vCPUs (AMD EPYC).", "Together these used 6.3 vCPU-hours."]}}